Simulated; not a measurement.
{"material": "amorphous SiO₂/largely crystalline HfO₂ with an oxide layer of 50% Al and 50% Ta", "family": "dipole layers between amorphous silica and largely crystalline hafnia", "design": {"dopant": "Ta", "codopant": "Al", "share": 50}, "added_cations_1e14_per_cm2": {"Al": 3.63, "Ta": 3.63}, "method": "Learned potentials made this structure. NEP89 quenched the two films, and PET-MAD relaxed them, and then, with every mass set to 25 u, melted the middle of the stack at 5000 K, held it at 3200 K for 4.5 ps, cooled it to 1400 K in 9 ps and then to 100 K, and relaxed it. r²SCAN at 500 eV (PAW, Γ point, dipole correction) then relaxed it for up to 12 steps, towards 0.12 eV/Å. Atoms tagged 0 stayed where the potentials put them, and those tagged 2 moved as one body. The undoped stacks' and crystalline oxides' values were calculated beforehand in the DFT code, with the same PAW files. A threshold shift is the vacuum step of a blank, which is the same stack with a layer of HfO₂, less this stack's.", "check_against_measurements": "This method missed its check: for six elements, differences between mean shifts were 0.32 V off, where 0.25 was allowed and predicting no change gives 0.44. That supports a large change's direction, and not its size. The other quantities are unchecked. Measured with Al alone, in other stacks: +40 mV for each 10¹⁴/cm² (Suarez-Segovia et al., IEEE Electron Device Letters), and +0.12 V for 0.56 nm of its oxide (Zheng et al., IEEE Transactions on Electron Devices, 2022).", "limits": "There is no silicon channel, gate metal or fixed charge, and the layer was put at the interface by hand. The potentials have no explicit long-range electrostatics. PET-MAD's energies favour large dipoles more than r²SCAN's do, so it probably exaggerates differences between layers. The slab's free faces can set its gap. The melt's height is fixed by an assumed volume for each oxide, which the added thickness mostly repeats.", "note": "This is one small glass. Its step scatters from glass to glass by 0.6 to 1.2 V, depending on the layer, so only the mean of many is a prediction. A state's shares are as the DFT code divides it among the atoms, and another division would give other shares.", "zero_of_the_shifts": "The blank only adds HfO₂ to HfO₂, which should shift nothing, yet its vacuum step lies 0.26 ± 0.05 V from that of the stack with no layer, for an unknown cause. So the zero of these shifts is unsure by about that much, and those from the blank were mostly more negative than the measured ones.", "threshold_shift_of_all_cells_V": {"mean": 0.101, "standard_error": 0.066, "cells": 125, "mean_from_the_stack_with_no_layer": 0.368}, "r2SCAN": {"vacuum_step_hafnia_less_silica_eV": -2.159, "slab_gap_eV": 3.296, "highest_filled_state_shares": {"Si": 0.03, "O": 0.96, "Hf": 0.0, "Ta": 0.0, "Al": 0.0}, "lowest_empty_state_shares": {"Si": 0.01, "O": 0.32, "Hf": 0.04, "Ta": 0.63, "Al": 0.0}, "threshold_shift_V": 0.554, "largest_force_left_eV_per_angstrom": 0.106, "dopants": {"Al": {"effective_coordination_number": 4.07, "oxygen_bond_angstrom": 1.787, "share_of_its_oxygens_on_Si": 0.21, "share_of_its_oxygens_on_Hf": 0.57}, "Ta": {"effective_coordination_number": 5.0, "oxygen_bond_angstrom": 1.953, "share_of_its_oxygens_on_Si": 0.1, "share_of_its_oxygens_on_Hf": 0.75}}, "Si_O_Si_bridges": 44, "oxygens_on_one_Si": 8, "O_O_bonds": 0}, "structure_from_the_learned_potentials": {"cell_angstrom": [10.5, 10.5, 29.0], "elements": "Si Si O O Si O O Si O Si Si Si O O O O Si Si O O O O Si O O O O O Si O Si O O O O O Si O Si O Si O O O O O O O O O Si O Si Si Si Si O Si O O O O O Si Si O O O O O O Si O Hf O Hf O O O O O O O O O Hf O Hf Hf O O O O O O Hf Hf O Hf Hf O O O O O O Hf Hf O Hf Hf Hf O O Hf O Hf O O Hf O Hf O O Hf Hf O Hf O O O O O O Hf O O O O Hf O Hf O O O Ta O O O Al O Ta O O Al O Al Al O O Ta O O O Ta O O O", "tags": "011000010001101000101101010110100101011010111000000101110001111011010101222121111121211212211212111121122221112122212222222212112221112211221111111111111111111111111111", "positions_angstrom": [[4.136, 7.156, 6.235], [8.536, 0.647, 10.242], [7.835, 2.051, 10.586], [8.192, 3.64, 8.554], [0.783, 10.255, 5.887], [3.46, 0.611, 8.919], [5.888, 6.121, 8.454], [10.135, 4.1, 11.505], [10.328, 5.417, 7.832], [1.398, 2.364, 6.381], [1.23, 7.497, 5.806], [4.261, 8.615, 11.51], [6.515, 10.498, 13.191], [1.045, 3.868, 5.957], [2.106, 3.656, 9.326], [9.166, 0.664, 8.752], [3.33, 0.616, 7.312], [4.938, 7.411, 8.851], [10.336, 3.224, 10.127], [4.761, 0.127, 6.773], [5.322, 3.241, 12.815], [0.079, 8.152, 16.351], [5.347, 4.935, 7.432], [1.422, 6.739, 9.788], [4.253, 4.158, 8.341], [3.336, 8.221, 12.753], [7.31, 9.97, 6.988], [9.626, 7.202, 9.728], [7.071, 9.477, 12.016], [4.71, 5.647, 6.116], [7.765, 3.604, 10.144], [0.608, 2.029, 7.762], [0.932, 1.259, 5.252], [1.551, 1.267, 10.285], [3.703, 7.352, 7.794], [3.968, 4.808, 11.028], [5.804, 9.42, 7.057], [3.991, 2.348, 10.569], [5.34, 6.08, 14.435], [8.168, 1.87, 6.607], [1.008, 2.47, 9.327], [9.794, 10.191, 6.484], [9.742, 0.184, 11.198], [1.861, 0.883, 16.25], [7.555, 5.072, 18.979], [0.265, 6.257, 5.363], [1.03, 7.616, 7.436], [5.348, 8.243, 5.988], [2.071, 10.156, 6.906], [5.714, 8.797, 8.56], [7.937, 3.423, 6.98], [8.585, 4.467, 11.25], [8.584, 0.428, 7.231], [3.159, 0.94, 10.448], [3.642, 3.769, 9.797], [0.294, 6.98, 10.95], [6.418, 3.913, 6.803], [10.377, 4.962, 6.27], [2.784, 7.264, 5.378], [4.221, 7.554, 10.286], [0.353, 8.281, 11.903], [6.297, 4.199, 10.515], [5.634, 4.958, 15.565], [0.256, 6.779, 8.601], [5.378, 4.524, 11.83], [5.848, 8.467, 11.899], [2.973, 2.084, 6.682], [7.337, 10.095, 10.554], [0.846, 8.879, 5.036], [5.421, 7.813, 14.665], [8.918, 4.305, 6.025], [9.973, 9.583, 12.374], [3.559, 0.241, 23.9], [10.179, 7.239, 22.436], [6.045, 1.99, 22.136], [0.763, 3.806, 18.638], [6.042, 5.489, 22.143], [2.815, 7.335, 18.794], [8.355, 8.395, 18.237], [7.824, 3.668, 16.635], [2.55, 1.342, 12.76], [9.881, 2.296, 18.159], [0.794, 8.987, 22.144], [1.955, 6.15, 16.579], [0.791, 5.49, 22.15], [3.823, 5.494, 19.676], [9.99, 2.2, 15.312], [2.266, 1.99, 23.528], [7.046, 9.996, 18.042], [8.807, 3.738, 23.905], [8.768, 1.995, 21.941], [4.747, 7.131, 20.394], [10.172, 0.434, 20.187], [3.521, 1.996, 21.944], [7.804, 10.422, 19.86], [10.178, 3.739, 22.433], [3.566, 2.129, 19.878], [1.733, 1.827, 19.16], [0.893, 1.803, 13.826], [8.661, 1.804, 19.808], [6.044, 8.988, 22.141], [4.342, 0.319, 14.738], [9.746, 3.716, 20.326], [3.519, 8.987, 21.948], [3.557, 3.739, 23.903], [8.765, 5.488, 21.948], [2.265, 5.488, 23.533], [3.96, 8.905, 19.695], [7.612, 9.036, 15.865], [9.409, 8.955, 19.809], [2.264, 8.988, 23.531], [0.775, 0.481, 18.022], [8.807, 0.242, 23.895], [8.806, 7.239, 23.906], [7.514, 8.988, 23.529], [0.648, 9.068, 18.671], [10.182, 0.24, 22.428], [6.366, 3.738, 23.954], [3.516, 5.488, 21.946], [7.516, 1.99, 23.525], [3.556, 7.238, 23.901], [4.932, 0.24, 22.43], [6.368, 0.241, 23.954], [1.116, 3.738, 23.96], [3.069, 4.554, 15.965], [7.514, 5.488, 23.531], [5.763, 5.737, 12.892], [4.018, 2.151, 13.735], [1.119, 0.24, 23.954], [1.116, 7.241, 23.964], [6.366, 7.24, 23.957], [4.345, 4.733, 17.786], [4.384, 0.342, 20.346], [5.677, 8.947, 18.886], [4.928, 3.739, 22.429], [8.768, 8.985, 21.946], [4.79, 3.731, 20.273], [2.247, 4.31, 19.833], [0.794, 1.991, 22.141], [4.928, 7.237, 22.43], [7.201, 1.786, 18.222], [5.783, 3.449, 17.167], [9.757, 7.065, 20.342], [4.458, 1.884, 18.048], [2.499, 3.306, 14.411], [1.751, 7.877, 17.154], [8.471, 8.938, 12.659], [9.258, 0.185, 17.266], [4.48, 2.608, 15.822], [8.858, 7.935, 16.546], [2.85, 8.625, 15.807], [6.231, 9.894, 14.968], [0.13, 10.442, 13.561], [5.382, 10.116, 16.746], [3.557, 7.882, 14.4], [3.851, 10.16, 11.17], [8.982, 5.412, 20.005], [8.415, 5.195, 17.425], [9.983, 5.297, 18.294], [0.272, 5.578, 11.772], [3.72, 0.69, 16.66], [7.186, 1.061, 15.536], [1.754, 3.578, 16.995], [3.66, 6.097, 14.542], [8.641, 1.864, 16.468], [0.021, 3.112, 12.704], [8.298, 6.375, 16.224], [2.958, 10.038, 18.087]]}, "structure_after_r2SCAN": {"cell_angstrom": [10.5, 10.5, 29.0], "elements": "Si Si O O Si O O Si O Si Si Si O O O O Si Si O O O O Si O O O O O Si O Si O O O O O Si O Si O Si O O O O O O O O O Si O Si Si Si Si O Si O O O O O Si Si O O O O O O Si O Hf O Hf O O O O O O O O O Hf O Hf Hf O O O O O O Hf Hf O Hf Hf O O O O O O Hf Hf O Hf Hf Hf O O Hf O Hf O O Hf O Hf O O Hf Hf O Hf O O O O O O Hf O O O O Hf O Hf O O O Ta O O O Al O Ta O O Al O Al Al O O Ta O O O Ta O O O", "tags": "011000010001101000101101010110100101011010111000000101110001111011010101222121111121211212211212111121122221112122212222222212112221112211221111111111111111111111111111", "positions_angstrom": [[4.136, 7.156, 6.235], [8.551, 0.619, 10.241], [7.888, 2.03, 10.615], [8.192, 3.64, 8.554], [0.783, 10.255, 5.887], [3.46, 0.611, 8.919], [5.888, 6.121, 8.454], [10.118, 4.097, 11.493], [10.328, 5.417, 7.832], [1.398, 2.364, 6.381], [1.23, 7.497, 5.806], [4.27, 8.575, 11.489], [6.482, 10.411, 13.167], [1.045, 3.868, 5.957], [2.11, 3.641, 9.322], [9.166, 0.664, 8.752], [3.33, 0.616, 7.312], [4.938, 7.411, 8.851], [10.341, 3.225, 10.124], [4.761, 0.127, 6.773], [5.267, 3.13, 12.812], [0.152, 7.902, 16.315], [5.347, 4.935, 7.432], [1.421, 6.695, 9.784], [4.253, 4.158, 8.341], [3.365, 8.162, 12.738], [7.31, 9.97, 6.988], [9.63, 7.214, 9.73], [7.067, 9.426, 11.975], [4.71, 5.647, 6.116], [7.774, 3.569, 10.135], [0.608, 2.029, 7.762], [0.932, 1.259, 5.252], [1.532, 1.243, 10.265], [3.703, 7.352, 7.794], [3.978, 4.768, 11.037], [5.804, 9.42, 7.057], [3.974, 2.32, 10.57], [5.374, 5.892, 14.41], [8.168, 1.87, 6.607], [1.008, 2.463, 9.321], [9.794, 10.191, 6.484], [9.755, 0.132, 11.189], [1.89, 0.656, 16.263], [7.6, 4.847, 18.978], [0.265, 6.257, 5.363], [1.03, 7.616, 7.436], [5.348, 8.243, 5.988], [2.071, 10.156, 6.906], [5.714, 8.797, 8.56], [7.937, 3.423, 6.98], [8.572, 4.468, 11.228], [8.584, 0.428, 7.231], [3.139, 0.908, 10.456], [3.644, 3.746, 9.792], [0.296, 6.957, 10.94], [6.418, 3.913, 6.803], [10.377, 4.962, 6.27], [2.784, 7.264, 5.378], [4.194, 7.523, 10.269], [0.372, 8.246, 11.908], [6.282, 4.084, 10.506], [5.599, 4.743, 15.54], [0.256, 6.779, 8.601], [5.376, 4.411, 11.82], [5.866, 8.39, 11.846], [2.973, 2.084, 6.682], [7.338, 10.079, 10.535], [0.846, 8.879, 5.036], [5.459, 7.613, 14.642], [8.918, 4.305, 6.025], [9.971, 9.531, 12.364], [3.615, -0.095, 23.874], [10.235, 6.902, 22.41], [6.101, 1.653, 22.11], [0.828, 3.492, 18.613], [6.099, 5.152, 22.117], [2.872, 7.025, 18.755], [8.442, 8.107, 18.174], [7.833, 3.406, 16.66], [2.53, 1.218, 12.675], [9.941, 1.984, 18.151], [0.85, 8.651, 22.118], [2.036, 5.931, 16.491], [0.848, 5.153, 22.124], [3.876, 5.177, 19.65], [10.059, 2.064, 15.325], [2.322, 1.654, 23.502], [7.103, 9.683, 18.009], [8.864, 3.402, 23.879], [8.824, 1.658, 21.915], [4.804, 6.812, 20.368], [10.222, 0.108, 20.162], [3.577, 1.66, 21.918], [7.865, 10.086, 19.823], [10.235, 3.403, 22.407], [3.62, 1.803, 19.85], [1.783, 1.522, 19.131], [0.88, 1.753, 13.751], [8.722, 1.474, 19.788], [6.1, 8.652, 22.115], [4.351, 0.066, 14.698], [9.787, 3.392, 20.306], [3.576, 8.651, 21.922], [3.613, 3.402, 23.877], [8.822, 5.152, 21.922], [2.321, 5.151, 23.507], [4.031, 8.578, 19.645], [7.672, 8.791, 15.801], [9.467, 8.622, 19.774], [2.321, 8.651, 23.505], [0.812, 0.178, 17.992], [8.864, -0.095, 23.869], [8.862, 6.902, 23.88], [7.57, 8.651, 23.503], [0.704, 8.761, 18.657], [10.238, -0.097, 22.402], [6.422, 3.401, 23.928], [3.572, 5.152, 21.92], [7.572, 1.654, 23.499], [3.612, 6.902, 23.875], [4.988, -0.097, 22.404], [6.425, -0.096, 23.928], [1.172, 3.401, 23.934], [3.145, 4.342, 15.902], [7.57, 5.151, 23.505], [5.847, 5.587, 12.881], [4.043, 1.91, 13.67], [1.175, -0.096, 23.928], [1.172, 6.905, 23.938], [6.422, 6.903, 23.931], [4.401, 4.439, 17.765], [4.458, 0.014, 20.304], [5.716, 8.599, 18.771], [4.984, 3.402, 22.403], [8.824, 8.649, 21.92], [4.841, 3.398, 20.247], [2.3, 4.002, 19.817], [0.85, 1.654, 22.115], [4.985, 6.9, 22.404], [7.271, 1.456, 18.192], [5.795, 3.154, 17.121], [9.824, 6.737, 20.316], [4.483, 1.595, 18.003], [2.526, 3.078, 14.388], [1.827, 7.634, 17.119], [8.465, 8.885, 12.626], [9.328, -0.087, 17.182], [4.516, 2.339, 15.764], [8.92, 7.68, 16.472], [2.922, 8.419, 15.78], [6.287, 9.689, 14.931], [0.106, 10.386, 13.562], [5.471, 9.918, 16.694], [3.598, 7.699, 14.345], [3.878, 10.124, 11.151], [9.041, 5.096, 19.982], [8.44, 4.949, 17.415], [10.029, 4.97, 18.266], [0.26, 5.566, 11.78], [3.74, 0.41, 16.607], [7.264, 0.838, 15.481], [1.856, 3.389, 16.99], [3.693, 5.912, 14.448], [8.704, 1.622, 16.447], [-0.008, 3.098, 12.695], [8.356, 6.113, 16.194], [3.009, 9.715, 18.042]]}, "run_times": ["melt and quench of 2 cells with the learned potential PET-MAD, 64 runs (168 atoms): 2,241 to 5,120 s each on 4 vCPUs (AMD EPYC, Intel Xeon).", "r²SCAN relaxation, 128 runs (168 atoms): 85 to 1,260 s each on 16 vCPUs (AMD EPYC, Intel Xeon).", "HSE06 single point, 3 runs (168 atoms): 426 to 1,190 s each on 16 vCPUs (AMD EPYC, Intel Xeon)."]}